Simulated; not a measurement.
{"series": "on bare TiN(100): first HfL₄ dissociates at its bond to L; and in this step the fragment gives L to the face", "what_changes": "the ligand L", "about": "These values are gathered from the members' own records, and the series may have further members that aren't given here. A pair of members is compared in the methods that have both. The methods disagree on it if two put it in opposite orders, each by more than any stated margin, and it's otherwise too close to tell if one is within that margin. Signs are counted likewise. A percentage is null where the mean size is within the margin. Agreement between methods doesn't show that they're right.", "quantities": [{"quantity": "the barrier from the lowest earlier minimum on the surface to the saddle, in eV", "methods_and_checks": ["Plane-wave PAW DFT on slabs in the DFT code, with no zero-point terms. A learned potential proposed the structures, r²SCAN+rVV10 converged them, and any other method is a single point on those. This sort of step hasn't been checked against measurements. Where 17 of our saddles' energies from the gas were set against experiments, mostly for small molecules on silicon and metals, r²SCAN+rVV10 was off by 0.38 eV on average (70% of their mean size), and too low in 16. On the same structures the error was 0.30 eV (55%) in rev-vdW-DF2, 0.28 eV (51%) in RPBE. RPBE has no dispersion term, so can put a state that dispersion binds, as it does a large adsorbed molecule, far too high. The methods' agreement is therefore also counted without it."], "members": [{"member": "Cl", "note": "Its own record lists a doubt. The program warned of one of its states in rev-vdW-DF2 and RPBE.", "r²SCAN+rVV10": 1.06, "rev-vdW-DF2": 1.1, "RPBE": 1.18}, {"member": "NMe₂", "note": "Its own record lists a doubt. The program warned of one of its states in rev-vdW-DF2 and RPBE.", "r²SCAN+rVV10": 1.77, "rev-vdW-DF2": 1.71, "RPBE": 1.56}], "agreement": {"margin": 0.03, "all methods but RPBE": {"on_each_member's_sign": {"agree": 2, "disagree": 0}, "on_each_pair's_order": {"agree": 1, "disagree": 0}}, "all methods": {"on_each_member's_sign": {"agree": 2, "disagree": 0}, "on_each_pair's_order": {"agree": 1, "disagree": 0}}, "rev-vdW-DF2 against r²SCAN+rVV10": {"on_each_member's_sign": {"agree": 2, "disagree": 0}, "on_each_pair's_order": {"agree": 1, "disagree": 0}, "mean_difference": -0.01, "mean_absolute_difference_as_percent_of_the_mean_size": 3.5, "mean_absolute_difference_in_changes_between_members_as_percent_of_their_mean_size": 14.1}, "RPBE against r²SCAN+rVV10": {"on_each_member's_sign": {"agree": 2, "disagree": 0}, "on_each_pair's_order": {"agree": 1, "disagree": 0}, "mean_difference": -0.045, "mean_absolute_difference_as_percent_of_the_mean_size": 11.7, "mean_absolute_difference_in_changes_between_members_as_percent_of_their_mean_size": 46.5}}}, {"quantity": "the largest rise on the whole way from the reactants to the products, any desorption included, in eV", "methods_and_checks": ["Plane-wave PAW DFT on slabs in the DFT code, with no zero-point terms. A learned potential proposed the structures, r²SCAN+rVV10 converged them, and any other method is a single point on those. This sort of step hasn't been checked against measurements. Where 17 of our saddles' energies from the gas were set against experiments, mostly for small molecules on silicon and metals, r²SCAN+rVV10 was off by 0.38 eV on average (70% of their mean size), and too low in 16. On the same structures the error was 0.30 eV (55%) in rev-vdW-DF2, 0.28 eV (51%) in RPBE. RPBE has no dispersion term, so can put a state that dispersion binds, as it does a large adsorbed molecule, far too high. The methods' agreement is therefore also counted without it."], "members": [{"member": "Cl", "note": "Its own record lists a doubt. The program warned of one of its states in rev-vdW-DF2 and RPBE.", "r²SCAN+rVV10": 1.06, "rev-vdW-DF2": 1.1, "RPBE": 1.18}, {"member": "NMe₂", "note": "Its own record lists a doubt. The program warned of one of its states in rev-vdW-DF2 and RPBE.", "r²SCAN+rVV10": 1.77, "rev-vdW-DF2": 1.71, "RPBE": 1.56}], "agreement": {"margin": 0.03, "all methods but RPBE": {"on_each_member's_sign": {"agree": 2, "disagree": 0}, "on_each_pair's_order": {"agree": 1, "disagree": 0}}, "all methods": {"on_each_member's_sign": {"agree": 2, "disagree": 0}, "on_each_pair's_order": {"agree": 1, "disagree": 0}}, "rev-vdW-DF2 against r²SCAN+rVV10": {"on_each_member's_sign": {"agree": 2, "disagree": 0}, "on_each_pair's_order": {"agree": 1, "disagree": 0}, "mean_difference": -0.01, "mean_absolute_difference_as_percent_of_the_mean_size": 3.5, "mean_absolute_difference_in_changes_between_members_as_percent_of_their_mean_size": 14.1}, "RPBE against r²SCAN+rVV10": {"on_each_member's_sign": {"agree": 2, "disagree": 0}, "on_each_pair's_order": {"agree": 1, "disagree": 0}, "mean_difference": -0.045, "mean_absolute_difference_as_percent_of_the_mean_size": 11.7, "mean_absolute_difference_in_changes_between_members_as_percent_of_their_mean_size": 46.5}}}]}